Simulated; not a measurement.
{"material": "amorphous Nb₆₂Ti₂₀Si₇Te₁₁ oxide", "nominal_atomic_percent": {"Nb": 18.73, "O": 69.79, "Si": 2.11, "Te": 3.32, "Ti": 6.04}, "how_its_cells_were_made": "The learned potential PET-MAD-S 1.6 cooled 6 melts of about 99 atoms (starting temperature 2900 to 3800 K) at 65 to 83 K/ps, with its pressure corrected to DFT's, to 45% of their starting temperature, and then to 300 K in a few ps. VASP, in r²SCAN+rVV10 without spin, then relaxed each glass's atoms and volume at 0 K. Springs kept the hot anions from pairing. So fast a quench leaves more disorder than a real glass has, and the composition may really crystallise or unmix.", "cell": "Number 6 of 6. One cell's values scatter about the glass's.", "atoms_in_the_cell": {"Nb": 20, "O": 72, "Si": 2, "Te": 3, "Ti": 6}, "structure": {"method": "A learned potential's quench, last relaxed in r²SCAN+rVV10 by our DFT code.", "cubic_cell_side_angstrom": 11.319, "positions_angstrom": {"Nb": [[2.16, 2.38, 6.99], [4.74, 5.97, 5.78], [1.94, 8.24, 6.41], [6.27, 9.8, 8.36], [3.53, 10.78, 7.45], [3.64, 4.97, 9.1], [0.41, 7.17, 1.39], [9.06, 4.7, 1.08], [0.98, 4.09, 10.81], [5.9, 5.56, 11.27], [8.73, 7.19, 9.66], [0.37, 5.36, 6.16], [4.13, 10.17, 3.88], [9.94, 9.79, 1.17], [7.22, 8.46, 5.16], [6.96, 2.88, 9.76], [2.21, 0.08, 1.42], [9.88, 2.96, 8.31], [9.09, 10.88, 9.36], [8.42, 2.98, 3.73]], "O": [[8.67, 9.77, 5.06], [10.82, 0.08, 8.9], [10.78, 11.17, 4.23], [8.37, 1.03, 4.29], [5.81, 1.98, 10.84], [0.81, 6.89, 7.17], [5.47, 11.1, 7.18], [7.42, 6.23, 1.18], [5.57, 4.32, 9.56], [7.75, 4.27, 10.92], [10.28, 4.42, 6.85], [3.08, 7.07, 5.51], [4.46, 4.6, 4.65], [1.31, 5.75, 0.6], [6.9, 8.52, 7.06], [0.5, 2.27, 7.86], [8.72, 1.83, 9.55], [0.95, 2.15, 10.68], [2.09, 9.48, 7.82], [9.2, 1.75, 6.87], [10.74, 3.96, 0.74], [1.53, 10.8, 11.0], [0.3, 10.48, 1.84], [10.8, 3.96, 9.56], [8.46, 3.03, 1.8], [3.94, 6.03, 7.64], [2.53, 0.73, 8.57], [7.13, 10.34, 9.89], [7.91, 7.83, 3.18], [1.81, 4.25, 6.2], [4.8, 0.56, 3.71], [10.35, 2.69, 3.8], [3.87, 2.83, 2.44], [1.67, 8.11, 2.47], [9.52, 11.07, 11.22], [3.37, 1.14, 0.43], [8.59, 8.46, 0.65], [9.63, 6.07, 10.77], [4.21, 8.35, 3.2], [5.98, 9.69, 4.58], [3.44, 9.72, 5.73], [8.88, 10.54, 2.52], [3.35, 1.0, 6.31], [9.36, 9.05, 9.25], [10.17, 6.22, 1.91], [11.19, 8.44, 0.21], [6.47, 2.09, 8.04], [8.54, 6.7, 5.37], [4.9, 6.41, 1.5], [3.78, 10.34, 1.84], [1.37, 1.54, 2.3], [8.26, 3.98, 8.23], [6.13, 8.72, 1.31], [10.51, 8.39, 2.88], [1.39, 2.01, 5.19], [6.94, 6.99, 10.02], [4.27, 6.23, 10.39], [3.45, 3.29, 8.01], [6.43, 2.79, 3.55], [5.85, 7.1, 4.86], [6.34, 5.4, 6.79], [3.04, 3.72, 10.99], [1.74, 5.08, 9.33], [7.94, 11.02, 7.65], [8.11, 3.82, 5.41], [8.71, 4.98, 3.18], [11.12, 6.02, 4.51], [2.15, 10.66, 3.59], [8.87, 6.5, 7.99], [4.49, 9.58, 8.81], [5.55, 4.08, 0.94], [0.71, 8.88, 5.23]], "Si": [[7.45, 7.81, 1.62], [9.16, 10.96, 4.07]], "Te": [[4.67, 2.55, 4.09], [7.38, 1.25, 6.62], [4.28, 8.16, 1.32]], "Ti": [[4.27, 2.73, 0.59], [1.09, 0.65, 9.73], [0.39, 1.5, 3.85], [8.09, 5.21, 6.73], [0.71, 9.42, 3.46], [9.45, 6.59, 3.74]]}}, "density": {"method": "The volume that VASP's r²SCAN+rVV10 gave after the learned potential's quench.", "known_error": "It was 4% from the measured density (root mean square) in 45 oxide glasses and dense films.", "g_per_cm3": 4.28}, "thermal_conductivity": {"method": "Calculated by the harmonic theory of Allen and Feldman, in r²SCAN+rVV10 without spin, by our plane-wave PAW DFT code. That relaxed the cell's atoms again at its volume, to 0.003 eV/Å, and found its force constants by perturbation theory, at 500 eV and Γ. They were interpolated to 4×4×4 wavevectors, with the long-ranged forces of the Born charges. A mode's diffusivity sums its couplings to the others by the heat flux, and we gave that sum's delta function a Gaussian's standard deviation of 1.1 meV, which is four spacings of the lower half of the modes. The modes have Bose–Einstein statistics, and the structure is frozen at every temperature. Anharmonicity, the long free paths of sound waves, any electrons' heat and a film's interfaces are left out.", "known_error": "It usually reads low, and it failed its check on films. For about 55 bulk oxide glasses at room temperature, it gave a median 0.8 of the measured value, and 0.65 to 1.1 for eight in ten. About a quarter of those were measured as diffusivities, which we multiplied by our own heat capacities. For 19 oxide and nitride films the median was 0.8 too, but that range was 0.5 to 1.6, and it predicted the changes between one laboratory's films no better than assuming none. In–Zn and In–Ga–Zn oxides read 0.45 to 0.75, and no oxide of Hf or Zr could be checked. Other temperatures are nearly unchecked, and the cold values can be much lower still, as Si₃N₄'s was at 100 K.", "at_300_k_w_per_m_k": 0.755, "along_x_y_and_z_at_300_k_w_per_m_k": [0.781, 0.787, 0.697], "by_temperature_w_per_m_k": {"100 K": 0.391, "150 K": 0.535, "200 K": 0.634, "250 K": 0.705, "300 K": 0.755, "400 K": 0.82, "500 K": 0.858, "600 K": 0.881}}, "dielectric_response": {"method": "Perturbation theory in r²SCAN+rVV10 by our DFT code, on a shifted 2×2×2 mesh, with the ions' part from the harmonic modes at Γ. One soft mode can dominate that part in a cell.", "known_error": "These weren't themselves checked against measurements. In 356 oxide cells both constants were a median 2% above those of a method in VASP, whose static constant erred by about 25% against measured oxides. That one was 1.6 to 1.8 times too high for five of nine films with much La or Zr, and only 0.4 to 0.6 of the four highest measured constants, those of Nb₂O₅, SrTa₂O₆, LaLuO₃ and a bismuth borate.", "electronic_dielectric_constant": 4.61, "static_dielectric_constant": 26.0, "mean_born_charges_e": {"Nb": 6.29, "O": -2.5, "Si": 3.94, "Te": 4.84, "Ti": 5.31}}, "run_times": ["r²SCAN+rVV10 relaxation, perturbation theory with a field and Allen–Feldman sums in our DFT code (103 atoms): 667 s on 16 vCPUs (AMD EPYC)."]}